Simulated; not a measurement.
{"series": "Quadrupole couplings: single H atoms in oxygen vacancies in amorphous InGaZnO₄ (cooled at 270 K/ps)", "what_changes": "the site", "about": "These values are gathered from the members' own records, and the series may have further members that aren't given here. A pair of members is compared in the methods that have both. The methods disagree on it if two put it in opposite orders, each by more than any stated margin, and it's otherwise too close to tell if one is within that margin. Signs are counted likewise. A percentage is null where the mean size is within the margin. Agreement between methods doesn't show that they're right.", "quantities": [{"quantity": "the size of ⁷¹Ga's C_Q at the nearest metal to an H on metal at charge −1 (with two electrons trapped on metals), in MHz", "methods_and_checks": ["Plane-wave PAW DFT in VASP 6.6.1, with the potentials In_d, Ga_d_GW, Zn, O and H, at 450 eV, in a periodic amorphous cell of about 72 metal atoms, made self-consistent at the one k-point (¼, ¼, ¼). Each run begins with a rough one in PBEsol, which in a charged cell gives a BRMIX warning, as it starts from neutral atoms. Every run is a single point at a structure that r²SCAN relaxed in our DFT code, in a cell that a learned potential had quenched. A defect's structure is a minimum from a search about one site. It needn't be the lowest there, nor its charge the stable one. The cell has one defect for about 100 O, and a uniform background cancels any charge. Its O are matched to the perfect film's by the least movement, which also names any vacant site, and a distance from the defect is from the nearest of that site and its H. r²SCAN and LAK are meta-GGAs, and HSE06 is a screened hybrid. A quadrupole coupling, as NMR sees it, is C_Q = eQV_zz/h, where V_zz is the largest principal value in size of the electric field gradient at the nucleus, with the atoms at rest and no spin. η is that tensor's asymmetry, from 0 to 1, and near 1 the sign of C_Q means little. Phys. 116, 1328, 2018), the last good to 8%. The cores are frozen, so their polarisation is left out. The atoms described are any H, any hydroxyl's O, the nearest metal to any H on metal and, where electrons are trapped, the nearby metal or pair of metals whose spheres gain most s electrons in r²SCAN. Beside an H, those must also match the metals that hold the electrons in our DFT code. If that leaves no O or no metal, the most changed one is added, which is that within 4 Å whose 1s level the defect moves most, up or down. In, Ga and Zn count as bonded to O within 2.65, 2.35 and 2.5 Å, and to H within 2.45, 2.2 and 2.25, and H to O within 1.3. Against PySCF's r²SCAN with all electrons in 11 small molecules, the gradients at In, Ga and Zn were on average 10 to 12% too small with the usual potentials, and 2 to 4% with semicore ones, which free the next s and p shells. With either they were about 4% too small at O, and 3% too large at H. In four cells of amorphous InGaZnO₄, semicore potentials raised In's by 10%, Ga's by 9% and Zn's by 4%. No value here is corrected for that. In five defects' cells with the usual potentials, a cutoff of 600 eV or four k-points moved an element's in r²SCAN by under 1% on average. No larger cell was tried, and no second code has repeated a film. Against seven measured couplings of Zn, Ga and O in crystalline oxides and hydroxides, r²SCAN's median miss was 20%, which misses our bar of 15%, LAK's 20% and HSE06's 18%. r²SCAN's were 20 to 26% too small at three Ga, 43% at the one Zn, and up to 17% too large at three O. With semicore potentials, which we tried afterwards, its median miss was 18%. We found none at In or H, or in a film."], "members": [{"member": "cell 1, site 118, Ga 39 (3 O and 1 H)", "note": "Its form leaves a lasting rearrangement of the film. Its form is of a sort that in HSE06 is almost never as stable as charge +1, except in Ga-rich films with no In.", "r²SCAN": 18.3, "LAK": 18.2, "HSE06": 18.7}, {"member": "cell 1, site 146, Ga 33 (4 O and 1 H)", "note": "Its form is shallow in r²SCAN, and may ionise in a larger cell. Its form lies over another that a wider search found at its site. Its form is of a sort that in HSE06 is almost never as stable as charge +1, except in Ga-rich films with no In.", "r²SCAN": 7.7, "LAK": 7.8, "HSE06": 7.9}, {"member": "cell 1, site 88, Ga 41 (3 O and 1 H)", "note": "Its form is shallow in r²SCAN, and may ionise in a larger cell. Its form is of a sort that in HSE06 is almost never as stable as charge +1, except in Ga-rich films with no In.", "r²SCAN": 33.9, "LAK": 33.8, "HSE06": 34.6}, {"note": "Its form is shallow in r²SCAN, and may ionise in a larger cell. Its form lies over another that a wider search found at its site. Its form is of a sort that in HSE06 is almost never as stable as charge +1, except in Ga-rich films with no In.", "r²SCAN": 19.8, "LAK": 19.7, "HSE06": 20.5}, {"member": "cell 2, site 146, Ga 26 (3 O and 1 H)", "note": "Its form is shallow in r²SCAN, and may ionise in a larger cell. Its form is of a sort that in HSE06 is almost never as stable as charge +1, except in Ga-rich films with no In.", "r²SCAN": 24.2, "LAK": 24.0, "HSE06": 24.8}, {"member": "cell 2, site 153, Ga 37 (3 O and 1 H)", "note": "Its form lies over another that a wider search found at its site. Its form is of a sort that in HSE06 is almost never as stable as charge +1, except in Ga-rich films with no In.", "r²SCAN": 15.4, "LAK": 15.3, "HSE06": 16.2}, {"note": "Its form is shallow in r²SCAN, and may ionise in a larger cell. Its form lies over another that a wider search found at its site. Its form is of a sort that in HSE06 is almost never as stable as charge +1, except in Ga-rich films with no In.", "r²SCAN": 19.0, "LAK": 19.2, "HSE06": 19.7}, {"member": "cell 5, site 112, Ga 39 (3 O and 1 H)", "note": "Its form is shallow in r²SCAN, and may ionise in a larger cell. Its form leaves a lasting rearrangement of the film. Its form is of a sort that in HSE06 is almost never as stable as charge +1, except in Ga-rich films with no In.", "r²SCAN": 23.3, "LAK": 23.1, "HSE06": 24.0}, {"member": "cell 5, site 122, Ga 31 (4 O and 1 H)", "note": "Its form leaves a lasting rearrangement of the film. Its form is of a sort that in HSE06 is almost never as stable as charge +1, except in Ga-rich films with no In.", "r²SCAN": 22.2, "LAK": 22.5, "HSE06": 23.2}, {"member": "cell 5, site 145, Ga 29 (5 O and 1 H)", "note": "Its form leaves a lasting rearrangement of the film. Its form is of a sort that in HSE06 is almost never as stable as charge +1, except in Ga-rich films with no In.", "r²SCAN": 17.1, "LAK": 17.4, "HSE06": 17.5}, {"member": "cell 6, site 100, Ga 29 (3 O and 1 H)", "note": "Its form is shallow in r²SCAN, and may ionise in a larger cell. Its form leaves a lasting rearrangement of the film. Its form lies over another that a wider search found at its site. Its form is of a sort that in HSE06 is almost never as stable as charge +1, except in Ga-rich films with no In.", "r²SCAN": 18.1, "LAK": 18.3, "HSE06": 18.7}, {"member": "cell 6, site 118, Ga 27 (3 O and 1 H)", "note": "Its form is shallow in r²SCAN, and may ionise in a larger cell. Its form is of a sort that in HSE06 is almost never as stable as charge +1, except in Ga-rich films with no In.", "r²SCAN": 39.0, "LAK": 38.9, "HSE06": 39.9}, {"member": "cell 7, site 145, Ga 26 (3 O and 1 H)", "note": "Its form is shallow in r²SCAN, and may ionise in a larger cell. Its form is of a sort that in HSE06 is almost never as stable as charge +1, except in Ga-rich films with no In.", "r²SCAN": 21.6, "LAK": 21.7}, {"member": "cell 7, site 73, Ga 34 (4 O and 1 H)", "note": "Its form is shallow in r²SCAN, and may ionise in a larger cell. Its form leaves a lasting rearrangement of the film. Its form lies over another that a wider search found at its site. Its form is of a sort that in HSE06 is almost never as stable as charge +1, except in Ga-rich films with no In. Its form relaxes to another structure in HSE06.", "r²SCAN": 23.7, "LAK": 24.0, "HSE06": 24.6}]}, {"quantity": "the size of ⁷¹Ga's C_Q at the nearest metal to an H on metal at charge +1, in MHz", "methods_and_checks": ["Plane-wave PAW DFT in VASP 6.6.1, with the potentials In_d, Ga_d_GW, Zn, O and H, at 450 eV, in a periodic amorphous cell of about 72 metal atoms, made self-consistent at the one k-point (¼, ¼, ¼). Each run begins with a rough one in PBEsol, which in a charged cell gives a BRMIX warning, as it starts from neutral atoms. Every run is a single point at a structure that r²SCAN relaxed in our DFT code, in a cell that a learned potential had quenched. A defect's structure is a minimum from a search about one site. It needn't be the lowest there, nor its charge the stable one. The cell has one defect for about 100 O, and a uniform background cancels any charge. Its O are matched to the perfect film's by the least movement, which also names any vacant site, and a distance from the defect is from the nearest of that site and its H. r²SCAN and LAK are meta-GGAs, and HSE06 is a screened hybrid. A quadrupole coupling, as NMR sees it, is C_Q = eQV_zz/h, where V_zz is the largest principal value in size of the electric field gradient at the nucleus, with the atoms at rest and no spin. η is that tensor's asymmetry, from 0 to 1, and near 1 the sign of C_Q means little. Phys. 116, 1328, 2018), the last good to 8%. The cores are frozen, so their polarisation is left out. The atoms described are any H, any hydroxyl's O, the nearest metal to any H on metal and, where electrons are trapped, the nearby metal or pair of metals whose spheres gain most s electrons in r²SCAN. Beside an H, those must also match the metals that hold the electrons in our DFT code. If that leaves no O or no metal, the most changed one is added, which is that within 4 Å whose 1s level the defect moves most, up or down. In, Ga and Zn count as bonded to O within 2.65, 2.35 and 2.5 Å, and to H within 2.45, 2.2 and 2.25, and H to O within 1.3. Against PySCF's r²SCAN with all electrons in 11 small molecules, the gradients at In, Ga and Zn were on average 10 to 12% too small with the usual potentials, and 2 to 4% with semicore ones, which free the next s and p shells. With either they were about 4% too small at O, and 3% too large at H. In four cells of amorphous InGaZnO₄, semicore potentials raised In's by 10%, Ga's by 9% and Zn's by 4%. No value here is corrected for that. In five defects' cells with the usual potentials, a cutoff of 600 eV or four k-points moved an element's in r²SCAN by under 1% on average. No larger cell was tried, and no second code has repeated a film. Against seven measured couplings of Zn, Ga and O in crystalline oxides and hydroxides, r²SCAN's median miss was 20%, which misses our bar of 15%, LAK's 20% and HSE06's 18%. r²SCAN's were 20 to 26% too small at three Ga, 43% at the one Zn, and up to 17% too large at three O. With semicore potentials, which we tried afterwards, its median miss was 18%. We found none at In or H, or in a film."], "members": [{"member": "cell 1, site 118, Ga 39 (3 O and 1 H)", "r²SCAN": 14.8, "LAK": 14.8, "HSE06": 15.1}, {"member": "cell 1, site 146, Ga 33 (5 O and 1 H)", "note": "Its form leaves a lasting rearrangement of the film.", "r²SCAN": 18.1, "LAK": 18.6, "HSE06": 18.5}, {"member": "cell 1, site 88, Ga 41 (3 O and 1 H)", "r²SCAN": 25.7}, {"member": "cell 2, site 146, Ga 26 (3 O and 1 H)", "r²SCAN": 22.6, "LAK": 22.6, "HSE06": 23.3}, {"member": "cell 2, site 153, Ga 37 (3 O and 1 H)", "r²SCAN": 7.4, "LAK": 7.4, "HSE06": 7.7}, {"member": "cell 3, site 101, Ga 46 (4 O and 1 H)", "r²SCAN": 14.7, "LAK": 14.7, "HSE06": 15.7}, {"member": "cell 4, site 84, Ga 34 (4 O and 1 H)", "r²SCAN": 4.6, "LAK": 4.7, "HSE06": 4.8}, {"member": "cell 5, site 112, Ga 39 (3 O and 1 H)", "r²SCAN": 25.2, "LAK": 25.1, "HSE06": 26.5}, {"member": "cell 5, site 122, Ga 27 (3 O and 1 H)", "note": "Its form leaves a lasting rearrangement of the film.", "LAK": 6.3, "HSE06": 6.7}, {"member": "cell 5, site 145, Ga 29 (4 O and 1 H)", "HSE06": 21.9}, {"member": "cell 6, site 100, Ga 29 (3 O and 1 H)", "r²SCAN": 19.1, "LAK": 19.1, "HSE06": 19.7}, {"member": "cell 6, site 118, Ga 27 (3 O and 1 H)", "note": "Its form leaves a lasting rearrangement of the film.", "r²SCAN": 29.2, "LAK": 29.0, "HSE06": 30.0}, {"member": "cell 7, site 73, Ga 34 (4 O and 1 H)", "r²SCAN": 14.8, "LAK": 14.8, "HSE06": 15.5}]}, {"quantity": "the size of ²H's C_Q at an H on metal at charge +1, in MHz", "methods_and_checks": ["Plane-wave PAW DFT in VASP 6.6.1, with the potentials In_d, Ga_d_GW, Zn, O and H, at 450 eV, in a periodic amorphous cell of about 72 metal atoms, made self-consistent at the one k-point (¼, ¼, ¼). Each run begins with a rough one in PBEsol, which in a charged cell gives a BRMIX warning, as it starts from neutral atoms. Every run is a single point at a structure that r²SCAN relaxed in our DFT code, in a cell that a learned potential had quenched. A defect's structure is a minimum from a search about one site. It needn't be the lowest there, nor its charge the stable one. The cell has one defect for about 100 O, and a uniform background cancels any charge. Its O are matched to the perfect film's by the least movement, which also names any vacant site, and a distance from the defect is from the nearest of that site and its H. r²SCAN and LAK are meta-GGAs, and HSE06 is a screened hybrid. A quadrupole coupling, as NMR sees it, is C_Q = eQV_zz/h, where V_zz is the largest principal value in size of the electric field gradient at the nucleus, with the atoms at rest and no spin. η is that tensor's asymmetry, from 0 to 1, and near 1 the sign of C_Q means little. Phys. 116, 1328, 2018), the last good to 8%. The cores are frozen, so their polarisation is left out. The atoms described are any H, any hydroxyl's O, the nearest metal to any H on metal and, where electrons are trapped, the nearby metal or pair of metals whose spheres gain most s electrons in r²SCAN. Beside an H, those must also match the metals that hold the electrons in our DFT code. If that leaves no O or no metal, the most changed one is added, which is that within 4 Å whose 1s level the defect moves most, up or down. In, Ga and Zn count as bonded to O within 2.65, 2.35 and 2.5 Å, and to H within 2.45, 2.2 and 2.25, and H to O within 1.3. Against PySCF's r²SCAN with all electrons in 11 small molecules, the gradients at In, Ga and Zn were on average 10 to 12% too small with the usual potentials, and 2 to 4% with semicore ones, which free the next s and p shells. With either they were about 4% too small at O, and 3% too large at H. In four cells of amorphous InGaZnO₄, semicore potentials raised In's by 10%, Ga's by 9% and Zn's by 4%. No value here is corrected for that. In five defects' cells with the usual potentials, a cutoff of 600 eV or four k-points moved an element's in r²SCAN by under 1% on average. No larger cell was tried, and no second code has repeated a film. Against seven measured couplings of Zn, Ga and O in crystalline oxides and hydroxides, r²SCAN's median miss was 20%, which misses our bar of 15%, LAK's 20% and HSE06's 18%. r²SCAN's were 20 to 26% too small at three Ga, 43% at the one Zn, and up to 17% too large at three O. With semicore potentials, which we tried afterwards, its median miss was 18%. We found none at In or H, or in a film."], "members": [{"r²SCAN": 0.058, "LAK": 0.06, "HSE06": 0.06}, {"note": "Its form leaves a lasting rearrangement of the film.", "r²SCAN": 0.074, "LAK": 0.076, "HSE06": 0.077}, {"r²SCAN": 0.071, "LAK": 0.075, "HSE06": 0.072}, {"note": "Its form leaves a lasting rearrangement of the film.", "r²SCAN": 0.069, "LAK": 0.072, "HSE06": 0.072}, {"r²SCAN": 0.078, "LAK": 0.082, "HSE06": 0.078}, {"r²SCAN": 0.074, "LAK": 0.077, "HSE06": 0.077}, {"r²SCAN": 0.056}, {"r²SCAN": 0.03, "LAK": 0.031, "HSE06": 0.031}, {"r²SCAN": 0.045, "LAK": 0.046, "HSE06": 0.046}, {"r²SCAN": 0.037, "LAK": 0.038}, {"note": "Its form leaves a lasting rearrangement of the film.", "r²SCAN": 0.058, "LAK": 0.06, "HSE06": 0.06}, {"r²SCAN": 0.057, "LAK": 0.06, "HSE06": 0.06}, {"LAK": 0.068, "HSE06": 0.066}, {"note": "Its form leaves a lasting rearrangement of the film.", "r²SCAN": 0.087, "LAK": 0.091, "HSE06": 0.09}, {"r²SCAN": 0.055, "LAK": 0.058, "HSE06": 0.057}, {"r²SCAN": 0.066, "LAK": 0.069, "HSE06": 0.067}, {"note": "Its form leaves a lasting rearrangement of the film.", "r²SCAN": 0.089, "LAK": 0.094, "HSE06": 0.09}, {"r²SCAN": 0.056, "LAK": 0.058}, {"note": "Its form leaves a lasting rearrangement of the film.", "r²SCAN": 0.037, "LAK": 0.038, "HSE06": 0.04}, {"note": "Its form leaves a lasting rearrangement of the film.", "r²SCAN": 0.073, "LAK": 0.075, "HSE06": 0.075}, {"r²SCAN": 0.074, "LAK": 0.076, "HSE06": 0.076}, {"r²SCAN": 0.053, "LAK": 0.055, "HSE06": 0.055}, {"r²SCAN": 0.05, "LAK": 0.051, "HSE06": 0.052}]}, {"quantity": "the size of ²H's C_Q at an H on metal at charge −1 (with two electrons trapped on metals), in MHz", "methods_and_checks": ["Plane-wave PAW DFT in VASP 6.6.1, with the potentials In_d, Ga_d_GW, Zn, O and H, at 450 eV, in a periodic amorphous cell of about 72 metal atoms, made self-consistent at the one k-point (¼, ¼, ¼). Each run begins with a rough one in PBEsol, which in a charged cell gives a BRMIX warning, as it starts from neutral atoms. Every run is a single point at a structure that r²SCAN relaxed in our DFT code, in a cell that a learned potential had quenched. A defect's structure is a minimum from a search about one site. It needn't be the lowest there, nor its charge the stable one. The cell has one defect for about 100 O, and a uniform background cancels any charge. Its O are matched to the perfect film's by the least movement, which also names any vacant site, and a distance from the defect is from the nearest of that site and its H. r²SCAN and LAK are meta-GGAs, and HSE06 is a screened hybrid. A quadrupole coupling, as NMR sees it, is C_Q = eQV_zz/h, where V_zz is the largest principal value in size of the electric field gradient at the nucleus, with the atoms at rest and no spin. η is that tensor's asymmetry, from 0 to 1, and near 1 the sign of C_Q means little. Phys. 116, 1328, 2018), the last good to 8%. The cores are frozen, so their polarisation is left out. The atoms described are any H, any hydroxyl's O, the nearest metal to any H on metal and, where electrons are trapped, the nearby metal or pair of metals whose spheres gain most s electrons in r²SCAN. Beside an H, those must also match the metals that hold the electrons in our DFT code. If that leaves no O or no metal, the most changed one is added, which is that within 4 Å whose 1s level the defect moves most, up or down. In, Ga and Zn count as bonded to O within 2.65, 2.35 and 2.5 Å, and to H within 2.45, 2.2 and 2.25, and H to O within 1.3. Against PySCF's r²SCAN with all electrons in 11 small molecules, the gradients at In, Ga and Zn were on average 10 to 12% too small with the usual potentials, and 2 to 4% with semicore ones, which free the next s and p shells. With either they were about 4% too small at O, and 3% too large at H. In four cells of amorphous InGaZnO₄, semicore potentials raised In's by 10%, Ga's by 9% and Zn's by 4%. No value here is corrected for that. In five defects' cells with the usual potentials, a cutoff of 600 eV or four k-points moved an element's in r²SCAN by under 1% on average. No larger cell was tried, and no second code has repeated a film. Against seven measured couplings of Zn, Ga and O in crystalline oxides and hydroxides, r²SCAN's median miss was 20%, which misses our bar of 15%, LAK's 20% and HSE06's 18%. r²SCAN's were 20 to 26% too small at three Ga, 43% at the one Zn, and up to 17% too large at three O. With semicore potentials, which we tried afterwards, its median miss was 18%. We found none at In or H, or in a film."], "members": [{"note": "Its form leaves a lasting rearrangement of the film. Its form is of a sort that in HSE06 is almost never as stable as charge +1, except in Ga-rich films with no In.", "r²SCAN": 0.069, "LAK": 0.072, "HSE06": 0.07}, {"note": "Its form is shallow in r²SCAN, and may ionise in a larger cell. Its form lies over another that a wider search found at its site. Its form is of a sort that in HSE06 is almost never as stable as charge +1, except in Ga-rich films with no In.", "r²SCAN": 0.05, "LAK": 0.052, "HSE06": 0.052}, {"note": "Its form is shallow in r²SCAN, and may ionise in a larger cell. Its form is of a sort that in HSE06 is almost never as stable as charge +1, except in Ga-rich films with no In.", "r²SCAN": 0.08, "LAK": 0.083, "HSE06": 0.081}, {"note": "Its form is shallow in r²SCAN, and may ionise in a larger cell. Its form lies over another that a wider search found at its site. Its form is of a sort that in HSE06 is almost never as stable as charge +1, except in Ga-rich films with no In.", "r²SCAN": 0.091, "HSE06": 0.094}, {"note": "Its form is of a sort that in HSE06 is almost never as stable as charge +1, except in Ga-rich films with no In."}, {"note": "Its form is shallow in r²SCAN, and may ionise in a larger cell. Its form is of a sort that in HSE06 is almost never as stable as charge +1, except in Ga-rich films with no In.", "r²SCAN": 0.079, "LAK": 0.083, "HSE06": 0.08}, {"note": "Its form lies over another that a wider search found at its site. Its form is of a sort that in HSE06 is almost never as stable as charge +1, except in Ga-rich films with no In.", "r²SCAN": 0.067, "LAK": 0.068, "HSE06": 0.07}, {"note": "Its form is shallow in r²SCAN, and may ionise in a larger cell. Its form is of a sort that in HSE06 is almost never as stable as charge +1, except in Ga-rich films with no In.", "r²SCAN": 0.05, "LAK": 0.052, "HSE06": 0.052}, {"note": "Its form leaves a lasting rearrangement of the film. Its form is of a sort that in HSE06 is almost never as stable as charge +1, except in Ga-rich films with no In.", "r²SCAN": 0.042, "LAK": 0.044, "HSE06": 0.044}, {"note": "Its form is shallow in r²SCAN, and may ionise in a larger cell. Its form lies over another that a wider search found at its site. Its form is of a sort that in HSE06 is almost never as stable as charge +1, except in Ga-rich films with no In.", "r²SCAN": 0.038, "HSE06": 0.04}, {"note": "Its form is shallow in r²SCAN, and may ionise in a larger cell. Its form lies over another that a wider search found at its site. Its form is of a sort that in HSE06 is almost never as stable as charge +1, except in Ga-rich films with no In.", "r²SCAN": 0.068, "LAK": 0.071, "HSE06": 0.072}, {"note": "Its form is shallow in r²SCAN, and may ionise in a larger cell. Its form leaves a lasting rearrangement of the film. Its form is of a sort that in HSE06 is almost never as stable as charge +1, except in Ga-rich films with no In.", "LAK": 0.04}, {"note": "Its form is shallow in r²SCAN, and may ionise in a larger cell. Its form leaves a lasting rearrangement of the film. Its form is of a sort that in HSE06 is almost never as stable as charge +1, except in Ga-rich films with no In.", "r²SCAN": 0.048, "LAK": 0.05, "HSE06": 0.049}, {"note": "Its form is shallow in r²SCAN, and may ionise in a larger cell. Its form lies over another that a wider search found at its site. Its form is of a sort that in HSE06 is almost never as stable as charge +1, except in Ga-rich films with no In.", "r²SCAN": 0.085, "LAK": 0.088, "HSE06": 0.088}, {"note": "Its form lies over another that a wider search found at its site. Its form is of a sort that in HSE06 is almost never as stable as charge +1, except in Ga-rich films with no In.", "r²SCAN": 0.069, "LAK": 0.071, "HSE06": 0.072}, {"note": "Its form is shallow in r²SCAN, and may ionise in a larger cell. Its form leaves a lasting rearrangement of the film. Its form is of a sort that in HSE06 is almost never as stable as charge +1, except in Ga-rich films with no In.", "r²SCAN": 0.069, "LAK": 0.072, "HSE06": 0.07}, {"note": "Its form leaves a lasting rearrangement of the film. Its form is of a sort that in HSE06 is almost never as stable as charge +1, except in Ga-rich films with no In.", "r²SCAN": 0.1, "LAK": 0.103, "HSE06": 0.103}, {"note": "Its form leaves a lasting rearrangement of the film. Its form is of a sort that in HSE06 is almost never as stable as charge +1, except in Ga-rich films with no In.", "r²SCAN": 0.06, "HSE06": 0.063}, {"note": "Its form is shallow in r²SCAN, and may ionise in a larger cell. Its form leaves a lasting rearrangement of the film. Its form lies over another that a wider search found at its site. Its form is of a sort that in HSE06 is almost never as stable as charge +1, except in Ga-rich films with no In.", "r²SCAN": 0.086, "LAK": 0.089, "HSE06": 0.088}, {"note": "Its form is shallow in r²SCAN, and may ionise in a larger cell. Its form is of a sort that in HSE06 is almost never as stable as charge +1, except in Ga-rich films with no In.", "r²SCAN": 0.096, "LAK": 0.101, "HSE06": 0.096}, {"note": "Its form leaves a lasting rearrangement of the film. Its form is of a sort that in HSE06 is almost never as stable as charge +1, except in Ga-rich films with no In.", "r²SCAN": 0.052, "LAK": 0.054, "HSE06": 0.054}, {"note": "Its form is shallow in r²SCAN, and may ionise in a larger cell. Its form is of a sort that in HSE06 is almost never as stable as charge +1, except in Ga-rich films with no In.", "r²SCAN": 0.072, "LAK": 0.075, "HSE06": 0.072}, {"note": "Its form is shallow in r²SCAN, and may ionise in a larger cell. Its form leaves a lasting rearrangement of the film. Its form lies over another that a wider search found at its site. Its form is of a sort that in HSE06 is almost never as stable as charge +1, except in Ga-rich films with no In. Its form relaxes to another structure in HSE06.", "r²SCAN": 0.06, "HSE06": 0.06}, {"note": "Its form is shallow in r²SCAN, and may ionise in a larger cell. Its form leaves a lasting rearrangement of the film. Its form is of a sort that in HSE06 is almost never as stable as charge +1, except in Ga-rich films with no In."}, {"note": "Its form leaves a lasting rearrangement of the film. Its form is of a sort that in HSE06 is almost never as stable as charge +1, except in Ga-rich films with no In.", "LAK": 0.067, "HSE06": 0.068}, {"note": "Its form leaves a lasting rearrangement of the film. Its form lies over another that a wider search found at its site. Its form is of a sort that in HSE06 is almost never as stable as charge +1, except in Ga-rich films with no In.", "r²SCAN": 0.05, "LAK": 0.051, "HSE06": 0.053}]}, {"quantity": "the size of ¹¹⁵In's C_Q at a metal with a share of the trapped electrons at charge −1 (with two electrons trapped on metals), in MHz", "methods_and_checks": ["Plane-wave PAW DFT in VASP 6.6.1, with the potentials In_d, Ga_d_GW, Zn, O and H, at 450 eV, in a periodic amorphous cell of about 72 metal atoms, made self-consistent at the one k-point (¼, ¼, ¼). Each run begins with a rough one in PBEsol, which in a charged cell gives a BRMIX warning, as it starts from neutral atoms. Every run is a single point at a structure that r²SCAN relaxed in our DFT code, in a cell that a learned potential had quenched. A defect's structure is a minimum from a search about one site. It needn't be the lowest there, nor its charge the stable one. The cell has one defect for about 100 O, and a uniform background cancels any charge. Its O are matched to the perfect film's by the least movement, which also names any vacant site, and a distance from the defect is from the nearest of that site and its H. r²SCAN and LAK are meta-GGAs, and HSE06 is a screened hybrid. A quadrupole coupling, as NMR sees it, is C_Q = eQV_zz/h, where V_zz is the largest principal value in size of the electric field gradient at the nucleus, with the atoms at rest and no spin. η is that tensor's asymmetry, from 0 to 1, and near 1 the sign of C_Q means little. Phys. 116, 1328, 2018), the last good to 8%. The cores are frozen, so their polarisation is left out. The atoms described are any H, any hydroxyl's O, the nearest metal to any H on metal and, where electrons are trapped, the nearby metal or pair of metals whose spheres gain most s electrons in r²SCAN. Beside an H, those must also match the metals that hold the electrons in our DFT code. If that leaves no O or no metal, the most changed one is added, which is that within 4 Å whose 1s level the defect moves most, up or down. In, Ga and Zn count as bonded to O within 2.65, 2.35 and 2.5 Å, and to H within 2.45, 2.2 and 2.25, and H to O within 1.3. Against PySCF's r²SCAN with all electrons in 11 small molecules, the gradients at In, Ga and Zn were on average 10 to 12% too small with the usual potentials, and 2 to 4% with semicore ones, which free the next s and p shells. With either they were about 4% too small at O, and 3% too large at H. In four cells of amorphous InGaZnO₄, semicore potentials raised In's by 10%, Ga's by 9% and Zn's by 4%. No value here is corrected for that. In five defects' cells with the usual potentials, a cutoff of 600 eV or four k-points moved an element's in r²SCAN by under 1% on average. No larger cell was tried, and no second code has repeated a film. Against seven measured couplings of Zn, Ga and O in crystalline oxides and hydroxides, r²SCAN's median miss was 20%, which misses our bar of 15%, LAK's 20% and HSE06's 18%. r²SCAN's were 20 to 26% too small at three Ga, 43% at the one Zn, and up to 17% too large at three O. With semicore potentials, which we tried afterwards, its median miss was 18%. We found none at In or H, or in a film."], "members": [{"member": "cell 1, site 118, In 17 (3 O)", "note": "Its form leaves a lasting rearrangement of the film. Its form is of a sort that in HSE06 is almost never as stable as charge +1, except in Ga-rich films with no In.", "r²SCAN": 434.0, "LAK": 429.0, "HSE06": 455.0}, {"member": "cell 1, site 88, In 1 (4 O)", "note": "Its form is shallow in r²SCAN, and may ionise in a larger cell. Its form is of a sort that in HSE06 is almost never as stable as charge +1, except in Ga-rich films with no In.", "r²SCAN": 296.0, "LAK": 302.0, "HSE06": 310.0}, {"member": "cell 1, site 88, In 6 (4 O)", "note": "Its form is shallow in r²SCAN, and may ionise in a larger cell. Its form is of a sort that in HSE06 is almost never as stable as charge +1, except in Ga-rich films with no In.", "r²SCAN": 179.0, "LAK": 180.0, "HSE06": 188.0}, {"note": "Its form is of a sort that in HSE06 is almost never as stable as charge +1, except in Ga-rich films with no In."}, {"member": "cell 2, site 146, In 21 (3 O)", "note": "Its form is shallow in r²SCAN, and may ionise in a larger cell. Its form is of a sort that in HSE06 is almost never as stable as charge +1, except in Ga-rich films with no In.", "r²SCAN": 435.0, "LAK": 446.0, "HSE06": 462.0}, {"member": "cell 2, site 153, In 5 (5 O)", "note": "Its form lies over another that a wider search found at its site. Its form is of a sort that in HSE06 is almost never as stable as charge +1, except in Ga-rich films with no In.", "r²SCAN": 256.0, "LAK": 263.0, "HSE06": 272.0}, {"member": "cell 3, site 101, In 12 (5 O)", "note": "Its form is shallow in r²SCAN, and may ionise in a larger cell. Its form is of a sort that in HSE06 is almost never as stable as charge +1, except in Ga-rich films with no In.", "r²SCAN": 99.0, "LAK": 97.0, "HSE06": 106.0}, {"member": "cell 3, site 101, In 9 (4 O)", "note": "Its form is shallow in r²SCAN, and may ionise in a larger cell. Its form is of a sort that in HSE06 is almost never as stable as charge +1, except in Ga-rich films with no In.", "r²SCAN": 179.0, "LAK": 194.0, "HSE06": 196.0}, {"note": "Its form leaves a lasting rearrangement of the film. Its form is of a sort that in HSE06 is almost never as stable as charge +1, except in Ga-rich films with no In.", "r²SCAN": 408.0, "LAK": 416.0, "HSE06": 428.0}, {"note": "Its form is shallow in r²SCAN, and may ionise in a larger cell. Its form lies over another that a wider search found at its site. Its form is of a sort that in HSE06 is almost never as stable as charge +1, except in Ga-rich films with no In.", "r²SCAN": 324.0, "LAK": 326.0, "HSE06": 344.0}, {"note": "Its form is shallow in r²SCAN, and may ionise in a larger cell. Its form leaves a lasting rearrangement of the film. Its form is of a sort that in HSE06 is almost never as stable as charge +1, except in Ga-rich films with no In."}, {"member": "cell 4, site 79, In 13 (5 O)", "note": "Its form is shallow in r²SCAN, and may ionise in a larger cell. Its form leaves a lasting rearrangement of the film. Its form is of a sort that in HSE06 is almost never as stable as charge +1, except in Ga-rich films with no In.", "r²SCAN": 417.0, "LAK": 428.0, "HSE06": 443.0}, {"member": "cell 4, site 84, In 14 (5 O)", "note": "Its form is shallow in r²SCAN, and may ionise in a larger cell. Its form lies over another that a wider search found at its site. Its form is of a sort that in HSE06 is almost never as stable as charge +1, except in Ga-rich films with no In.", "r²SCAN": 324.0, "LAK": 336.0, "HSE06": 346.0}, {"member": "cell 4, site 84, In 20 (3 O)", "note": "Its form is shallow in r²SCAN, and may ionise in a larger cell. Its form lies over another that a wider search found at its site. Its form is of a sort that in HSE06 is almost never as stable as charge +1, except in Ga-rich films with no In.", "r²SCAN": 266.0, "LAK": 271.0, "HSE06": 282.0}, {"member": "cell 4, site 84, from a later search, In 20 (3 O)", "note": "Its form lies over another that a wider search found at its site. Its form is of a sort that in HSE06 is almost never as stable as charge +1, except in Ga-rich films with no In.", "r²SCAN": 283.0, "LAK": 295.0, "HSE06": 302.0}, {"member": "cell 5, site 112, In 13 (4 O)", "note": "Its form is shallow in r²SCAN, and may ionise in a larger cell. Its form leaves a lasting rearrangement of the film. Its form is of a sort that in HSE06 is almost never as stable as charge +1, except in Ga-rich films with no In.", "r²SCAN": 223.0, "LAK": 235.0}, {"member": "cell 5, site 122, In 0 (3 O)", "note": "Its form leaves a lasting rearrangement of the film. Its form is of a sort that in HSE06 is almost never as stable as charge +1, except in Ga-rich films with no In.", "r²SCAN": 346.0, "LAK": 359.0, "HSE06": 367.0}, {"member": "cell 5, site 122, In 20 (4 O)", "note": "Its form leaves a lasting rearrangement of the film. Its form is of a sort that in HSE06 is almost never as stable as charge +1, except in Ga-rich films with no In.", "r²SCAN": 157.0, "LAK": 168.0, "HSE06": 166.0}, {"member": "cell 5, site 145, In 6 (4 O)", "note": "Its form leaves a lasting rearrangement of the film. Its form is of a sort that in HSE06 is almost never as stable as charge +1, except in Ga-rich films with no In.", "r²SCAN": 383.0, "LAK": 391.0, "HSE06": 408.0}, {"member": "cell 6, site 100, In 9 (3 O)", "note": "Its form is shallow in r²SCAN, and may ionise in a larger cell. Its form leaves a lasting rearrangement of the film. Its form lies over another that a wider search found at its site. Its form is of a sort that in HSE06 is almost never as stable as charge +1, except in Ga-rich films with no In.", "r²SCAN": 343.0, "LAK": 361.0, "HSE06": 372.0}, {"member": "cell 6, site 118, In 17 (3 O)", "note": "Its form is shallow in r²SCAN, and may ionise in a larger cell. Its form is of a sort that in HSE06 is almost never as stable as charge +1, except in Ga-rich films with no In.", "r²SCAN": 234.0, "LAK": 237.0, "HSE06": 251.0}, {"member": "cell 6, site 80, In 18 (5 O)", "note": "Its form leaves a lasting rearrangement of the film. Its form is of a sort that in HSE06 is almost never as stable as charge +1, except in Ga-rich films with no In.", "r²SCAN": 127.0, "HSE06": 135.0}, {"member": "cell 6, site 80, In 2 (3 O and 1 H)", "note": "Its form leaves a lasting rearrangement of the film. Its form is of a sort that in HSE06 is almost never as stable as charge +1, except in Ga-rich films with no In.", "r²SCAN": 477.0, "LAK": 487.0, "HSE06": 505.0}, {"member": "cell 7, site 145, In 6 (4 O)", "note": "Its form is shallow in r²SCAN, and may ionise in a larger cell. Its form is of a sort that in HSE06 is almost never as stable as charge +1, except in Ga-rich films with no In.", "LAK": 378.0, "HSE06": 389.0}, {"member": "cell 7, site 73, In 12 (5 O)", "note": "Its form is shallow in r²SCAN, and may ionise in a larger cell. Its form leaves a lasting rearrangement of the film. Its form lies over another that a wider search found at its site. Its form is of a sort that in HSE06 is almost never as stable as charge +1, except in Ga-rich films with no In. Its form relaxes to another structure in HSE06.", "r²SCAN": 307.0, "LAK": 317.0, "HSE06": 333.0}, {"member": "cell 7, site 73, In 3 (3 O)", "note": "Its form is shallow in r²SCAN, and may ionise in a larger cell. Its form leaves a lasting rearrangement of the film. Its form lies over another that a wider search found at its site. Its form is of a sort that in HSE06 is almost never as stable as charge +1, except in Ga-rich films with no In. Its form relaxes to another structure in HSE06.", "r²SCAN": 297.0, "LAK": 302.0, "HSE06": 316.0}, {"member": "cell 8, site 125, In 20 (3 O)", "note": "Its form leaves a lasting rearrangement of the film. Its form is of a sort that in HSE06 is almost never as stable as charge +1, except in Ga-rich films with no In.", "r²SCAN": 333.0, "LAK": 334.0, "HSE06": 346.0}, {"member": "cell 8, site 156, In 6 (2 O and 1 H)", "note": "Its form leaves a lasting rearrangement of the film. Its form lies over another that a wider search found at its site. Its form is of a sort that in HSE06 is almost never as stable as charge +1, except in Ga-rich films with no In.", "r²SCAN": 566.0, "LAK": 573.0, "HSE06": 585.0}]}, {"quantity": "the size of ¹⁷O's C_Q at the most changed O within 4 Å at charge +1, in MHz", "methods_and_checks": ["Plane-wave PAW DFT in VASP 6.6.1, with the potentials In_d, Ga_d_GW, Zn, O and H, at 450 eV, in a periodic amorphous cell of about 72 metal atoms, made self-consistent at the one k-point (¼, ¼, ¼). Each run begins with a rough one in PBEsol, which in a charged cell gives a BRMIX warning, as it starts from neutral atoms. Every run is a single point at a structure that r²SCAN relaxed in our DFT code, in a cell that a learned potential had quenched. A defect's structure is a minimum from a search about one site. It needn't be the lowest there, nor its charge the stable one. The cell has one defect for about 100 O, and a uniform background cancels any charge. Its O are matched to the perfect film's by the least movement, which also names any vacant site, and a distance from the defect is from the nearest of that site and its H. r²SCAN and LAK are meta-GGAs, and HSE06 is a screened hybrid. A quadrupole coupling, as NMR sees it, is C_Q = eQV_zz/h, where V_zz is the largest principal value in size of the electric field gradient at the nucleus, with the atoms at rest and no spin. η is that tensor's asymmetry, from 0 to 1, and near 1 the sign of C_Q means little. Phys. 116, 1328, 2018), the last good to 8%. The cores are frozen, so their polarisation is left out. The atoms described are any H, any hydroxyl's O, the nearest metal to any H on metal and, where electrons are trapped, the nearby metal or pair of metals whose spheres gain most s electrons in r²SCAN. Beside an H, those must also match the metals that hold the electrons in our DFT code. If that leaves no O or no metal, the most changed one is added, which is that within 4 Å whose 1s level the defect moves most, up or down. In, Ga and Zn count as bonded to O within 2.65, 2.35 and 2.5 Å, and to H within 2.45, 2.2 and 2.25, and H to O within 1.3. Against PySCF's r²SCAN with all electrons in 11 small molecules, the gradients at In, Ga and Zn were on average 10 to 12% too small with the usual potentials, and 2 to 4% with semicore ones, which free the next s and p shells. With either they were about 4% too small at O, and 3% too large at H. In four cells of amorphous InGaZnO₄, semicore potentials raised In's by 10%, Ga's by 9% and Zn's by 4%. No value here is corrected for that. In five defects' cells with the usual potentials, a cutoff of 600 eV or four k-points moved an element's in r²SCAN by under 1% on average. No larger cell was tried, and no second code has repeated a film. Against seven measured couplings of Zn, Ga and O in crystalline oxides and hydroxides, r²SCAN's median miss was 20%, which misses our bar of 15%, LAK's 20% and HSE06's 18%. r²SCAN's were 20 to 26% too small at three Ga, 43% at the one Zn, and up to 17% too large at three O. With semicore potentials, which we tried afterwards, its median miss was 18%. We found none at In or H, or in a film."], "members": [{"member": "cell 1, site 118, O 129 (In2Ga)", "r²SCAN": 6.82, "LAK": 6.32, "HSE06": 7.1}, {"member": "cell 1, site 146, O 91 (InGa2)", "note": "Its form leaves a lasting rearrangement of the film.", "r²SCAN": 5.03, "LAK": 4.78, "HSE06": 5.22}, {"r²SCAN": 5.17, "LAK": 4.78, "HSE06": 5.44}, {"note": "Its form leaves a lasting rearrangement of the film.", "r²SCAN": 2.69, "LAK": 2.62, "HSE06": 2.75}, {"member": "cell 2, site 146, O 88 (In2Zn)", "r²SCAN": 5.32, "LAK": 4.97, "HSE06": 5.58}, {"member": "cell 2, site 153, O 129 (In2Zn2)", "r²SCAN": 3.58, "LAK": 3.45, "HSE06": 3.86}, {"member": "cell 3, site 101, O 80 (InZn3)", "r²SCAN": 3.25, "LAK": 2.97, "HSE06": 3.49}, {"r²SCAN": 0.87, "LAK": 0.79, "HSE06": 0.92}, {"r²SCAN": 1.49, "LAK": 1.51, "HSE06": 1.49}, {"r²SCAN": 5.82, "LAK": 5.34, "HSE06": 6.07}, {"note": "Its form leaves a lasting rearrangement of the film.", "r²SCAN": 4.33, "LAK": 4.12, "HSE06": 4.41}, {"member": "cell 4, site 84, O 110 (In2Zn2)", "r²SCAN": 1.35, "LAK": 1.25, "HSE06": 1.36}, {"member": "cell 5, site 112, O 159 (GaZn2)", "r²SCAN": 4.49, "LAK": 4.23, "HSE06": 4.64}, {"note": "Its form leaves a lasting rearrangement of the film.", "r²SCAN": 3.45, "LAK": 3.36, "HSE06": 3.57}, {"member": "cell 5, site 145, O 126 (In2GaZn)", "r²SCAN": 2.11, "LAK": 1.94, "HSE06": 2.31}, {"member": "cell 6, site 100, O 74 (InGa2Zn)", "r²SCAN": 2.84, "LAK": 2.65, "HSE06": 2.99}, {"member": "cell 6, site 118, O 106 (In3)", "note": "Its form leaves a lasting rearrangement of the film.", "r²SCAN": 5.12, "LAK": 4.75, "HSE06": 5.35}, {"member": "cell 6, site 80, O 119 (In2GaZn)", "r²SCAN": 2.94, "LAK": 2.81, "HSE06": 3.04}, {"note": "Its form leaves a lasting rearrangement of the film.", "r²SCAN": 4.48, "LAK": 4.03, "HSE06": 4.7}, {"member": "cell 7, site 145, O 89 (In2Ga)", "note": "Its form leaves a lasting rearrangement of the film.", "r²SCAN": 5.39, "LAK": 4.91, "HSE06": 5.66}, {"member": "cell 7, site 73, O 99 (Ga3)", "r²SCAN": 5.72, "LAK": 5.4, "HSE06": 5.88}, {"member": "cell 8, site 125, O 160 (InGaZn)", "r²SCAN": 6.49, "LAK": 6.14, "HSE06": 6.64}, {"member": "cell 8, site 156, O 73 (InGaZn)", "r²SCAN": 2.74, "LAK": 2.5, "HSE06": 2.93}]}, {"quantity": "the size of ¹⁷O's C_Q at the most changed O within 4 Å at charge −1 (with two electrons trapped on metals), in MHz", "methods_and_checks": ["Plane-wave PAW DFT in VASP 6.6.1, with the potentials In_d, Ga_d_GW, Zn, O and H, at 450 eV, in a periodic amorphous cell of about 72 metal atoms, made self-consistent at the one k-point (¼, ¼, ¼). Each run begins with a rough one in PBEsol, which in a charged cell gives a BRMIX warning, as it starts from neutral atoms. Every run is a single point at a structure that r²SCAN relaxed in our DFT code, in a cell that a learned potential had quenched. A defect's structure is a minimum from a search about one site. It needn't be the lowest there, nor its charge the stable one. The cell has one defect for about 100 O, and a uniform background cancels any charge. Its O are matched to the perfect film's by the least movement, which also names any vacant site, and a distance from the defect is from the nearest of that site and its H. r²SCAN and LAK are meta-GGAs, and HSE06 is a screened hybrid. A quadrupole coupling, as NMR sees it, is C_Q = eQV_zz/h, where V_zz is the largest principal value in size of the electric field gradient at the nucleus, with the atoms at rest and no spin. η is that tensor's asymmetry, from 0 to 1, and near 1 the sign of C_Q means little. Phys. 116, 1328, 2018), the last good to 8%. The cores are frozen, so their polarisation is left out. The atoms described are any H, any hydroxyl's O, the nearest metal to any H on metal and, where electrons are trapped, the nearby metal or pair of metals whose spheres gain most s electrons in r²SCAN. Beside an H, those must also match the metals that hold the electrons in our DFT code. If that leaves no O or no metal, the most changed one is added, which is that within 4 Å whose 1s level the defect moves most, up or down. In, Ga and Zn count as bonded to O within 2.65, 2.35 and 2.5 Å, and to H within 2.45, 2.2 and 2.25, and H to O within 1.3. Against PySCF's r²SCAN with all electrons in 11 small molecules, the gradients at In, Ga and Zn were on average 10 to 12% too small with the usual potentials, and 2 to 4% with semicore ones, which free the next s and p shells. With either they were about 4% too small at O, and 3% too large at H. In four cells of amorphous InGaZnO₄, semicore potentials raised In's by 10%, Ga's by 9% and Zn's by 4%. No value here is corrected for that. In five defects' cells with the usual potentials, a cutoff of 600 eV or four k-points moved an element's in r²SCAN by under 1% on average. No larger cell was tried, and no second code has repeated a film. Against seven measured couplings of Zn, Ga and O in crystalline oxides and hydroxides, r²SCAN's median miss was 20%, which misses our bar of 15%, LAK's 20% and HSE06's 18%. r²SCAN's were 20 to 26% too small at three Ga, 43% at the one Zn, and up to 17% too large at three O. With semicore potentials, which we tried afterwards, its median miss was 18%. We found none at In or H, or in a film."], "members": [{"member": "cell 1, site 118, O 134 (Ga2Zn)", "note": "Its form leaves a lasting rearrangement of the film. Its form is of a sort that in HSE06 is almost never as stable as charge +1, except in Ga-rich films with no In.", "r²SCAN": 4.2, "LAK": 3.93, "HSE06": 4.33}, {"member": "cell 1, site 146, O 91 (In2Ga2)", "note": "Its form is shallow in r²SCAN, and may ionise in a larger cell. Its form lies over another that a wider search found at its site. Its form is of a sort that in HSE06 is almost never as stable as charge +1, except in Ga-rich films with no In.", "r²SCAN": 3.33, "HSE06": 3.47}, {"note": "Its form is shallow in r²SCAN, and may ionise in a larger cell. Its form is of a sort that in HSE06 is almost never as stable as charge +1, except in Ga-rich films with no In.", "r²SCAN": 5.94, "LAK": 5.58, "HSE06": 6.23}, {"note": "Its form is shallow in r²SCAN, and may ionise in a larger cell. Its form lies over another that a wider search found at its site. Its form is of a sort that in HSE06 is almost never as stable as charge +1, except in Ga-rich films with no In.", "r²SCAN": 3.58, "LAK": 3.43, "HSE06": 3.68}, {"note": "Its form is of a sort that in HSE06 is almost never as stable as charge +1, except in Ga-rich films with no In.", "LAK": 3.0}, {"member": "cell 2, site 146, O 159 (GaZn2)", "note": "Its form is shallow in r²SCAN, and may ionise in a larger cell. Its form is of a sort that in HSE06 is almost never as stable as charge +1, except in Ga-rich films with no In.", "r²SCAN": 4.31, "LAK": 4.04, "HSE06": 4.51}, {"member": "cell 2, site 153, O 73 (InGaZn2)", "note": "Its form lies over another that a wider search found at its site. Its form is of a sort that in HSE06 is almost never as stable as charge +1, except in Ga-rich films with no In.", "r²SCAN": 2.15, "LAK": 2.09, "HSE06": 2.19}, {"member": "cell 3, site 101, O 80 (InZn3)", "note": "Its form is shallow in r²SCAN, and may ionise in a larger cell. Its form is of a sort that in HSE06 is almost never as stable as charge +1, except in Ga-rich films with no In.", "r²SCAN": 3.15, "LAK": 2.91, "HSE06": 3.4}, {"note": "Its form leaves a lasting rearrangement of the film. Its form is of a sort that in HSE06 is almost never as stable as charge +1, except in Ga-rich films with no In.", "r²SCAN": 2.42, "LAK": 2.29, "HSE06": 2.49}, {"note": "Its form is shallow in r²SCAN, and may ionise in a larger cell. Its form lies over another that a wider search found at its site. Its form is of a sort that in HSE06 is almost never as stable as charge +1, except in Ga-rich films with no In.", "r²SCAN": 4.11, "LAK": 3.85, "HSE06": 4.27}, {"note": "Its form is shallow in r²SCAN, and may ionise in a larger cell. Its form lies over another that a wider search found at its site. Its form is of a sort that in HSE06 is almost never as stable as charge +1, except in Ga-rich films with no In.", "r²SCAN": 3.52, "HSE06": 3.62}, {"note": "Its form is shallow in r²SCAN, and may ionise in a larger cell. Its form leaves a lasting rearrangement of the film. Its form is of a sort that in HSE06 is almost never as stable as charge +1, except in Ga-rich films with no In."}, {"note": "Its form is shallow in r²SCAN, and may ionise in a larger cell. Its form leaves a lasting rearrangement of the film. Its form is of a sort that in HSE06 is almost never as stable as charge +1, except in Ga-rich films with no In.", "r²SCAN": 4.71, "LAK": 4.51, "HSE06": 4.83}, {"member": "cell 4, site 84, O 128 (InZn2)", "note": "Its form is shallow in r²SCAN, and may ionise in a larger cell. Its form lies over another that a wider search found at its site. Its form is of a sort that in HSE06 is almost never as stable as charge +1, except in Ga-rich films with no In.", "r²SCAN": 2.56, "LAK": 2.3, "HSE06": 2.77}, {"member": "cell 4, site 84, from a later search, O 155 (InGa2)", "note": "Its form lies over another that a wider search found at its site. Its form is of a sort that in HSE06 is almost never as stable as charge +1, except in Ga-rich films with no In.", "r²SCAN": 4.34, "LAK": 4.1, "HSE06": 4.49}, {"member": "cell 5, site 112, O 97 (InGaZn)", "note": "Its form is shallow in r²SCAN, and may ionise in a larger cell. Its form leaves a lasting rearrangement of the film. Its form is of a sort that in HSE06 is almost never as stable as charge +1, except in Ga-rich films with no In.", "r²SCAN": 3.85, "LAK": 3.63, "HSE06": 3.97}, {"member": "cell 5, site 122, O 95 (InGa2)", "note": "Its form leaves a lasting rearrangement of the film. Its form is of a sort that in HSE06 is almost never as stable as charge +1, except in Ga-rich films with no In.", "r²SCAN": 3.98, "LAK": 3.74, "HSE06": 4.16}, {"member": "cell 5, site 145, O 155 (InGa2)", "note": "Its form leaves a lasting rearrangement of the film. Its form is of a sort that in HSE06 is almost never as stable as charge +1, except in Ga-rich films with no In.", "r²SCAN": 3.28, "LAK": 3.06, "HSE06": 3.36}, {"member": "cell 6, site 100, O 112 (InZn2)", "note": "Its form is shallow in r²SCAN, and may ionise in a larger cell. Its form leaves a lasting rearrangement of the film. Its form lies over another that a wider search found at its site. Its form is of a sort that in HSE06 is almost never as stable as charge +1, except in Ga-rich films with no In.", "r²SCAN": 4.67, "LAK": 4.35, "HSE06": 4.86}, {"member": "cell 6, site 118, O 146 (In2Zn)", "note": "Its form is shallow in r²SCAN, and may ionise in a larger cell. Its form is of a sort that in HSE06 is almost never as stable as charge +1, except in Ga-rich films with no In.", "r²SCAN": 5.11, "LAK": 4.81, "HSE06": 5.39}, {"member": "cell 6, site 80, O 77 (InGa2)", "note": "Its form leaves a lasting rearrangement of the film. Its form is of a sort that in HSE06 is almost never as stable as charge +1, except in Ga-rich films with no In.", "r²SCAN": 5.49, "LAK": 5.13, "HSE06": 5.73}, {"member": "cell 7, site 145, O 138 (In2GaZn)", "note": "Its form is shallow in r²SCAN, and may ionise in a larger cell. Its form is of a sort that in HSE06 is almost never as stable as charge +1, except in Ga-rich films with no In.", "r²SCAN": 3.05, "LAK": 2.87, "HSE06": 3.26}, {"member": "cell 7, site 73, O 127 (Ga2)", "note": "Its form is shallow in r²SCAN, and may ionise in a larger cell. Its form leaves a lasting rearrangement of the film. Its form lies over another that a wider search found at its site. Its form is of a sort that in HSE06 is almost never as stable as charge +1, except in Ga-rich films with no In. Its form relaxes to another structure in HSE06.", "r²SCAN": 5.92, "LAK": 5.64, "HSE06": 6.15}, {"note": "Its form is shallow in r²SCAN, and may ionise in a larger cell. Its form leaves a lasting rearrangement of the film. Its form is of a sort that in HSE06 is almost never as stable as charge +1, except in Ga-rich films with no In."}, {"member": "cell 8, site 125, O 160 (InGaZn)", "note": "Its form leaves a lasting rearrangement of the film. Its form is of a sort that in HSE06 is almost never as stable as charge +1, except in Ga-rich films with no In.", "r²SCAN": 5.02, "LAK": 4.62, "HSE06": 5.24}, {"member": "cell 8, site 156, O 127 (InGa2Zn)", "note": "Its form leaves a lasting rearrangement of the film. Its form lies over another that a wider search found at its site. Its form is of a sort that in HSE06 is almost never as stable as charge +1, except in Ga-rich films with no In.", "r²SCAN": 2.79, "LAK": 2.69, "HSE06": 2.88}]}, {"quantity": "the size of ⁷¹Ga's C_Q at a metal with a share of the trapped electrons at charge −1 (with two electrons trapped on metals), in MHz", "methods_and_checks": ["Plane-wave PAW DFT in VASP 6.6.1, with the potentials In_d, Ga_d_GW, Zn, O and H, at 450 eV, in a periodic amorphous cell of about 72 metal atoms, made self-consistent at the one k-point (¼, ¼, ¼). Each run begins with a rough one in PBEsol, which in a charged cell gives a BRMIX warning, as it starts from neutral atoms. Every run is a single point at a structure that r²SCAN relaxed in our DFT code, in a cell that a learned potential had quenched. A defect's structure is a minimum from a search about one site. It needn't be the lowest there, nor its charge the stable one. The cell has one defect for about 100 O, and a uniform background cancels any charge. Its O are matched to the perfect film's by the least movement, which also names any vacant site, and a distance from the defect is from the nearest of that site and its H. r²SCAN and LAK are meta-GGAs, and HSE06 is a screened hybrid. A quadrupole coupling, as NMR sees it, is C_Q = eQV_zz/h, where V_zz is the largest principal value in size of the electric field gradient at the nucleus, with the atoms at rest and no spin. η is that tensor's asymmetry, from 0 to 1, and near 1 the sign of C_Q means little. Phys. 116, 1328, 2018), the last good to 8%. The cores are frozen, so their polarisation is left out. The atoms described are any H, any hydroxyl's O, the nearest metal to any H on metal and, where electrons are trapped, the nearby metal or pair of metals whose spheres gain most s electrons in r²SCAN. Beside an H, those must also match the metals that hold the electrons in our DFT code. If that leaves no O or no metal, the most changed one is added, which is that within 4 Å whose 1s level the defect moves most, up or down. In, Ga and Zn count as bonded to O within 2.65, 2.35 and 2.5 Å, and to H within 2.45, 2.2 and 2.25, and H to O within 1.3. Against PySCF's r²SCAN with all electrons in 11 small molecules, the gradients at In, Ga and Zn were on average 10 to 12% too small with the usual potentials, and 2 to 4% with semicore ones, which free the next s and p shells. With either they were about 4% too small at O, and 3% too large at H. In four cells of amorphous InGaZnO₄, semicore potentials raised In's by 10%, Ga's by 9% and Zn's by 4%. No value here is corrected for that. In five defects' cells with the usual potentials, a cutoff of 600 eV or four k-points moved an element's in r²SCAN by under 1% on average. No larger cell was tried, and no second code has repeated a film. Against seven measured couplings of Zn, Ga and O in crystalline oxides and hydroxides, r²SCAN's median miss was 20%, which misses our bar of 15%, LAK's 20% and HSE06's 18%. r²SCAN's were 20 to 26% too small at three Ga, 43% at the one Zn, and up to 17% too large at three O. With semicore potentials, which we tried afterwards, its median miss was 18%. We found none at In or H, or in a film."], "members": [{"member": "cell 1, site 146, Ga 38 (3 O)", "note": "Its form is shallow in r²SCAN, and may ionise in a larger cell. Its form lies over another that a wider search found at its site. Its form is of a sort that in HSE06 is almost never as stable as charge +1, except in Ga-rich films with no In.", "r²SCAN": 23.0, "LAK": 24.5, "HSE06": 25.0}, {"note": "Its form is of a sort that in HSE06 is almost never as stable as charge +1, except in Ga-rich films with no In."}, {"member": "cell 2, site 153, Ga 27 (3 O)", "note": "Its form lies over another that a wider search found at its site. Its form is of a sort that in HSE06 is almost never as stable as charge +1, except in Ga-rich films with no In.", "r²SCAN": 18.8, "LAK": 20.5, "HSE06": 19.8}, {"note": "Its form is shallow in r²SCAN, and may ionise in a larger cell. Its form lies over another that a wider search found at its site. Its form is of a sort that in HSE06 is almost never as stable as charge +1, except in Ga-rich films with no In.", "r²SCAN": 17.4, "LAK": 18.1, "HSE06": 18.5}, {"member": "cell 4, site 79, Ga 26 (3 O)", "note": "Its form is shallow in r²SCAN, and may ionise in a larger cell. Its form leaves a lasting rearrangement of the film. Its form is of a sort that in HSE06 is almost never as stable as charge +1, except in Ga-rich films with no In.", "r²SCAN": 17.6, "LAK": 18.7, "HSE06": 18.4}, {"member": "cell 4, site 84, from a later search, Ga 34 (2 O and 1 H)", "note": "Its form lies over another that a wider search found at its site. Its form is of a sort that in HSE06 is almost never as stable as charge +1, except in Ga-rich films with no In.", "r²SCAN": 16.6, "LAK": 17.5, "HSE06": 17.4}, {"note": "Its form is shallow in r²SCAN, and may ionise in a larger cell. Its form leaves a lasting rearrangement of the film. Its form is of a sort that in HSE06 is almost never as stable as charge +1, except in Ga-rich films with no In.", "LAK": 6.0}]}, {"quantity": "the size of ⁶⁷Zn's C_Q at the nearest metal to an H on metal at charge +1, in MHz", "methods_and_checks": ["Plane-wave PAW DFT in VASP 6.6.1, with the potentials In_d, Ga_d_GW, Zn, O and H, at 450 eV, in a periodic amorphous cell of about 72 metal atoms, made self-consistent at the one k-point (¼, ¼, ¼). Each run begins with a rough one in PBEsol, which in a charged cell gives a BRMIX warning, as it starts from neutral atoms. Every run is a single point at a structure that r²SCAN relaxed in our DFT code, in a cell that a learned potential had quenched. A defect's structure is a minimum from a search about one site. It needn't be the lowest there, nor its charge the stable one. The cell has one defect for about 100 O, and a uniform background cancels any charge. Its O are matched to the perfect film's by the least movement, which also names any vacant site, and a distance from the defect is from the nearest of that site and its H. r²SCAN and LAK are meta-GGAs, and HSE06 is a screened hybrid. A quadrupole coupling, as NMR sees it, is C_Q = eQV_zz/h, where V_zz is the largest principal value in size of the electric field gradient at the nucleus, with the atoms at rest and no spin. η is that tensor's asymmetry, from 0 to 1, and near 1 the sign of C_Q means little. Phys. 116, 1328, 2018), the last good to 8%. The cores are frozen, so their polarisation is left out. The atoms described are any H, any hydroxyl's O, the nearest metal to any H on metal and, where electrons are trapped, the nearby metal or pair of metals whose spheres gain most s electrons in r²SCAN. Beside an H, those must also match the metals that hold the electrons in our DFT code. If that leaves no O or no metal, the most changed one is added, which is that within 4 Å whose 1s level the defect moves most, up or down. In, Ga and Zn count as bonded to O within 2.65, 2.35 and 2.5 Å, and to H within 2.45, 2.2 and 2.25, and H to O within 1.3. Against PySCF's r²SCAN with all electrons in 11 small molecules, the gradients at In, Ga and Zn were on average 10 to 12% too small with the usual potentials, and 2 to 4% with semicore ones, which free the next s and p shells. With either they were about 4% too small at O, and 3% too large at H. In four cells of amorphous InGaZnO₄, semicore potentials raised In's by 10%, Ga's by 9% and Zn's by 4%. No value here is corrected for that. In five defects' cells with the usual potentials, a cutoff of 600 eV or four k-points moved an element's in r²SCAN by under 1% on average. No larger cell was tried, and no second code has repeated a film. Against seven measured couplings of Zn, Ga and O in crystalline oxides and hydroxides, r²SCAN's median miss was 20%, which misses our bar of 15%, LAK's 20% and HSE06's 18%. r²SCAN's were 20 to 26% too small at three Ga, 43% at the one Zn, and up to 17% too large at three O. With semicore potentials, which we tried afterwards, its median miss was 18%. We found none at In or H, or in a film."], "members": [{"note": "Its form leaves a lasting rearrangement of the film.", "r²SCAN": 13.6, "LAK": 13.7, "HSE06": 14.0}, {"r²SCAN": 11.2, "LAK": 11.4, "HSE06": 11.4}, {"r²SCAN": 20.0, "LAK": 20.5, "HSE06": 20.8}, {"member": "cell 4, site 79, Zn 61 (3 O and 1 H)", "note": "Its form leaves a lasting rearrangement of the film.", "r²SCAN": 13.8, "LAK": 14.0, "HSE06": 14.1}, {"member": "cell 6, site 80, Zn 48 (3 O and 1 H)", "r²SCAN": 17.3, "LAK": 17.7, "HSE06": 18.1}, {"member": "cell 7, site 137, Zn 54 (3 O and 1 H)", "note": "Its form leaves a lasting rearrangement of the film.", "r²SCAN": 13.5, "LAK": 13.6, "HSE06": 14.0}, {"member": "cell 8, site 125, Zn 68 (3 O and 1 H)", "r²SCAN": 25.4, "LAK": 25.7, "HSE06": 26.5}, {"member": "cell 8, site 156, Zn 67 (3 O and 1 H)", "r²SCAN": 10.4, "HSE06": 11.0}]}, {"quantity": "the size of ⁶⁷Zn's C_Q at a metal with a share of the trapped electrons at charge −1 (with two electrons trapped on metals), in MHz", "methods_and_checks": ["Plane-wave PAW DFT in VASP 6.6.1, with the potentials In_d, Ga_d_GW, Zn, O and H, at 450 eV, in a periodic amorphous cell of about 72 metal atoms, made self-consistent at the one k-point (¼, ¼, ¼). Each run begins with a rough one in PBEsol, which in a charged cell gives a BRMIX warning, as it starts from neutral atoms. Every run is a single point at a structure that r²SCAN relaxed in our DFT code, in a cell that a learned potential had quenched. A defect's structure is a minimum from a search about one site. It needn't be the lowest there, nor its charge the stable one. The cell has one defect for about 100 O, and a uniform background cancels any charge. Its O are matched to the perfect film's by the least movement, which also names any vacant site, and a distance from the defect is from the nearest of that site and its H. r²SCAN and LAK are meta-GGAs, and HSE06 is a screened hybrid. A quadrupole coupling, as NMR sees it, is C_Q = eQV_zz/h, where V_zz is the largest principal value in size of the electric field gradient at the nucleus, with the atoms at rest and no spin. η is that tensor's asymmetry, from 0 to 1, and near 1 the sign of C_Q means little. Phys. 116, 1328, 2018), the last good to 8%. The cores are frozen, so their polarisation is left out. The atoms described are any H, any hydroxyl's O, the nearest metal to any H on metal and, where electrons are trapped, the nearby metal or pair of metals whose spheres gain most s electrons in r²SCAN. Beside an H, those must also match the metals that hold the electrons in our DFT code. If that leaves no O or no metal, the most changed one is added, which is that within 4 Å whose 1s level the defect moves most, up or down. In, Ga and Zn count as bonded to O within 2.65, 2.35 and 2.5 Å, and to H within 2.45, 2.2 and 2.25, and H to O within 1.3. Against PySCF's r²SCAN with all electrons in 11 small molecules, the gradients at In, Ga and Zn were on average 10 to 12% too small with the usual potentials, and 2 to 4% with semicore ones, which free the next s and p shells. With either they were about 4% too small at O, and 3% too large at H. In four cells of amorphous InGaZnO₄, semicore potentials raised In's by 10%, Ga's by 9% and Zn's by 4%. No value here is corrected for that. In five defects' cells with the usual potentials, a cutoff of 600 eV or four k-points moved an element's in r²SCAN by under 1% on average. No larger cell was tried, and no second code has repeated a film. Against seven measured couplings of Zn, Ga and O in crystalline oxides and hydroxides, r²SCAN's median miss was 20%, which misses our bar of 15%, LAK's 20% and HSE06's 18%. r²SCAN's were 20 to 26% too small at three Ga, 43% at the one Zn, and up to 17% too large at three O. With semicore potentials, which we tried afterwards, its median miss was 18%. We found none at In or H, or in a film."], "members": [{"note": "Its form is shallow in r²SCAN, and may ionise in a larger cell. Its form lies over another that a wider search found at its site. Its form is of a sort that in HSE06 is almost never as stable as charge +1, except in Ga-rich films with no In.", "r²SCAN": 16.5, "LAK": 17.5, "HSE06": 17.8}, {"note": "Its form is shallow in r²SCAN, and may ionise in a larger cell. Its form lies over another that a wider search found at its site. Its form is of a sort that in HSE06 is almost never as stable as charge +1, except in Ga-rich films with no In.", "r²SCAN": 32.4, "LAK": 33.3, "HSE06": 33.8}, {"note": "Its form is shallow in r²SCAN, and may ionise in a larger cell. Its form lies over another that a wider search found at its site. Its form is of a sort that in HSE06 is almost never as stable as charge +1, except in Ga-rich films with no In.", "r²SCAN": 28.1, "LAK": 29.3, "HSE06": 29.3}, {"note": "Its form is shallow in r²SCAN, and may ionise in a larger cell. Its form lies over another that a wider search found at its site. Its form is of a sort that in HSE06 is almost never as stable as charge +1, except in Ga-rich films with no In.", "r²SCAN": 18.7, "LAK": 20.1, "HSE06": 19.9}, {"note": "Its form is shallow in r²SCAN, and may ionise in a larger cell. Its form leaves a lasting rearrangement of the film. Its form is of a sort that in HSE06 is almost never as stable as charge +1, except in Ga-rich films with no In."}, {"member": "cell 5, site 112, Zn 59 (4 O)", "note": "Its form is shallow in r²SCAN, and may ionise in a larger cell. Its form leaves a lasting rearrangement of the film. Its form is of a sort that in HSE06 is almost never as stable as charge +1, except in Ga-rich films with no In.", "r²SCAN": 14.8, "LAK": 14.8, "HSE06": 15.0}, {"member": "cell 5, site 145, Zn 51 (2 O)", "note": "Its form leaves a lasting rearrangement of the film. Its form is of a sort that in HSE06 is almost never as stable as charge +1, except in Ga-rich films with no In.", "r²SCAN": 43.3, "LAK": 44.3, "HSE06": 44.3}, {"member": "cell 6, site 100, Zn 64 (3 O)", "note": "Its form is shallow in r²SCAN, and may ionise in a larger cell. Its form leaves a lasting rearrangement of the film. Its form lies over another that a wider search found at its site. Its form is of a sort that in HSE06 is almost never as stable as charge +1, except in Ga-rich films with no In.", "r²SCAN": 16.9, "LAK": 17.4, "HSE06": 17.2}, {"member": "cell 7, site 145, Zn 63 (3 O)", "note": "Its form is shallow in r²SCAN, and may ionise in a larger cell. Its form is of a sort that in HSE06 is almost never as stable as charge +1, except in Ga-rich films with no In.", "r²SCAN": 15.4, "LAK": 16.3, "HSE06": 16.5}, {"note": "Its form is shallow in r²SCAN, and may ionise in a larger cell. Its form leaves a lasting rearrangement of the film. Its form is of a sort that in HSE06 is almost never as stable as charge +1, except in Ga-rich films with no In."}, {"member": "cell 8, site 125, Zn 63 (3 O)", "note": "Its form leaves a lasting rearrangement of the film. Its form is of a sort that in HSE06 is almost never as stable as charge +1, except in Ga-rich films with no In.", "r²SCAN": 15.9, "LAK": 15.9, "HSE06": 16.2}]}, {"quantity": "the size of ⁶⁷Zn's C_Q at the nearest metal to an H on metal at charge −1 (with two electrons trapped on metals), in MHz", "methods_and_checks": ["Plane-wave PAW DFT in VASP 6.6.1, with the potentials In_d, Ga_d_GW, Zn, O and H, at 450 eV, in a periodic amorphous cell of about 72 metal atoms, made self-consistent at the one k-point (¼, ¼, ¼). Each run begins with a rough one in PBEsol, which in a charged cell gives a BRMIX warning, as it starts from neutral atoms. Every run is a single point at a structure that r²SCAN relaxed in our DFT code, in a cell that a learned potential had quenched. A defect's structure is a minimum from a search about one site. It needn't be the lowest there, nor its charge the stable one. The cell has one defect for about 100 O, and a uniform background cancels any charge. Its O are matched to the perfect film's by the least movement, which also names any vacant site, and a distance from the defect is from the nearest of that site and its H. r²SCAN and LAK are meta-GGAs, and HSE06 is a screened hybrid. A quadrupole coupling, as NMR sees it, is C_Q = eQV_zz/h, where V_zz is the largest principal value in size of the electric field gradient at the nucleus, with the atoms at rest and no spin. η is that tensor's asymmetry, from 0 to 1, and near 1 the sign of C_Q means little. Phys. 116, 1328, 2018), the last good to 8%. The cores are frozen, so their polarisation is left out. The atoms described are any H, any hydroxyl's O, the nearest metal to any H on metal and, where electrons are trapped, the nearby metal or pair of metals whose spheres gain most s electrons in r²SCAN. Beside an H, those must also match the metals that hold the electrons in our DFT code. If that leaves no O or no metal, the most changed one is added, which is that within 4 Å whose 1s level the defect moves most, up or down. In, Ga and Zn count as bonded to O within 2.65, 2.35 and 2.5 Å, and to H within 2.45, 2.2 and 2.25, and H to O within 1.3. Against PySCF's r²SCAN with all electrons in 11 small molecules, the gradients at In, Ga and Zn were on average 10 to 12% too small with the usual potentials, and 2 to 4% with semicore ones, which free the next s and p shells. With either they were about 4% too small at O, and 3% too large at H. In four cells of amorphous InGaZnO₄, semicore potentials raised In's by 10%, Ga's by 9% and Zn's by 4%. No value here is corrected for that. In five defects' cells with the usual potentials, a cutoff of 600 eV or four k-points moved an element's in r²SCAN by under 1% on average. No larger cell was tried, and no second code has repeated a film. Against seven measured couplings of Zn, Ga and O in crystalline oxides and hydroxides, r²SCAN's median miss was 20%, which misses our bar of 15%, LAK's 20% and HSE06's 18%. r²SCAN's were 20 to 26% too small at three Ga, 43% at the one Zn, and up to 17% too large at three O. With semicore potentials, which we tried afterwards, its median miss was 18%. We found none at In or H, or in a film."], "members": [{"note": "Its form is of a sort that in HSE06 is almost never as stable as charge +1, except in Ga-rich films with no In."}, {"note": "Its form leaves a lasting rearrangement of the film. Its form is of a sort that in HSE06 is almost never as stable as charge +1, except in Ga-rich films with no In.", "r²SCAN": 19.6, "LAK": 19.7}, {"note": "Its form is shallow in r²SCAN, and may ionise in a larger cell. Its form lies over another that a wider search found at its site. Its form is of a sort that in HSE06 is almost never as stable as charge +1, except in Ga-rich films with no In.", "r²SCAN": 17.5, "LAK": 18.2, "HSE06": 18.8}, {"note": "Its form is shallow in r²SCAN, and may ionise in a larger cell. Its form leaves a lasting rearrangement of the film. Its form is of a sort that in HSE06 is almost never as stable as charge +1, except in Ga-rich films with no In."}, {"member": "cell 4, site 79, Zn 61 (3 O and 1 H)", "note": "Its form is shallow in r²SCAN, and may ionise in a larger cell. Its form leaves a lasting rearrangement of the film. Its form is of a sort that in HSE06 is almost never as stable as charge +1, except in Ga-rich films with no In.", "r²SCAN": 34.1, "LAK": 34.6, "HSE06": 35.7}, {"member": "cell 4, site 84, Zn 51 (3 O and 1 H)", "note": "Its form is shallow in r²SCAN, and may ionise in a larger cell. Its form lies over another that a wider search found at its site. Its form is of a sort that in HSE06 is almost never as stable as charge +1, except in Ga-rich films with no In.", "r²SCAN": 24.2, "LAK": 24.8, "HSE06": 24.7}, {"note": "Its form is shallow in r²SCAN, and may ionise in a larger cell. Its form leaves a lasting rearrangement of the film. Its form is of a sort that in HSE06 is almost never as stable as charge +1, except in Ga-rich films with no In.", "r²SCAN": 53.5, "LAK": 54.1, "HSE06": 54.3}, {"member": "cell 8, site 125, Zn 68 (3 O and 1 H)", "note": "Its form leaves a lasting rearrangement of the film. Its form is of a sort that in HSE06 is almost never as stable as charge +1, except in Ga-rich films with no In."}, {"member": "cell 8, site 156, Zn 67 (3 O and 1 H)", "note": "Its form leaves a lasting rearrangement of the film. Its form lies over another that a wider search found at its site. Its form is of a sort that in HSE06 is almost never as stable as charge +1, except in Ga-rich films with no In.", "r²SCAN": 16.8, "LAK": 16.8, "HSE06": 17.4}]}, {"quantity": "the size of ¹¹⁵In's C_Q at the nearest metal to an H on metal at charge −1 (with two electrons trapped on metals), in MHz", "methods_and_checks": ["Plane-wave PAW DFT in VASP 6.6.1, with the potentials In_d, Ga_d_GW, Zn, O and H, at 450 eV, in a periodic amorphous cell of about 72 metal atoms, made self-consistent at the one k-point (¼, ¼, ¼). Each run begins with a rough one in PBEsol, which in a charged cell gives a BRMIX warning, as it starts from neutral atoms. Every run is a single point at a structure that r²SCAN relaxed in our DFT code, in a cell that a learned potential had quenched. A defect's structure is a minimum from a search about one site. It needn't be the lowest there, nor its charge the stable one. The cell has one defect for about 100 O, and a uniform background cancels any charge. Its O are matched to the perfect film's by the least movement, which also names any vacant site, and a distance from the defect is from the nearest of that site and its H. r²SCAN and LAK are meta-GGAs, and HSE06 is a screened hybrid. A quadrupole coupling, as NMR sees it, is C_Q = eQV_zz/h, where V_zz is the largest principal value in size of the electric field gradient at the nucleus, with the atoms at rest and no spin. η is that tensor's asymmetry, from 0 to 1, and near 1 the sign of C_Q means little. Phys. 116, 1328, 2018), the last good to 8%. The cores are frozen, so their polarisation is left out. The atoms described are any H, any hydroxyl's O, the nearest metal to any H on metal and, where electrons are trapped, the nearby metal or pair of metals whose spheres gain most s electrons in r²SCAN. Beside an H, those must also match the metals that hold the electrons in our DFT code. If that leaves no O or no metal, the most changed one is added, which is that within 4 Å whose 1s level the defect moves most, up or down. In, Ga and Zn count as bonded to O within 2.65, 2.35 and 2.5 Å, and to H within 2.45, 2.2 and 2.25, and H to O within 1.3. Against PySCF's r²SCAN with all electrons in 11 small molecules, the gradients at In, Ga and Zn were on average 10 to 12% too small with the usual potentials, and 2 to 4% with semicore ones, which free the next s and p shells. With either they were about 4% too small at O, and 3% too large at H. In four cells of amorphous InGaZnO₄, semicore potentials raised In's by 10%, Ga's by 9% and Zn's by 4%. No value here is corrected for that. In five defects' cells with the usual potentials, a cutoff of 600 eV or four k-points moved an element's in r²SCAN by under 1% on average. No larger cell was tried, and no second code has repeated a film. Against seven measured couplings of Zn, Ga and O in crystalline oxides and hydroxides, r²SCAN's median miss was 20%, which misses our bar of 15%, LAK's 20% and HSE06's 18%. r²SCAN's were 20 to 26% too small at three Ga, 43% at the one Zn, and up to 17% too large at three O. With semicore potentials, which we tried afterwards, its median miss was 18%. We found none at In or H, or in a film."], "members": [{"member": "cell 3, site 101, In 19 (4 O and 1 H)", "note": "Its form is shallow in r²SCAN, and may ionise in a larger cell. Its form is of a sort that in HSE06 is almost never as stable as charge +1, except in Ga-rich films with no In.", "r²SCAN": 135.0, "LAK": 134.0, "HSE06": 144.0}, {"member": "cell 6, site 80, In 11 (4 O and 1 H)", "note": "Its form leaves a lasting rearrangement of the film. Its form is of a sort that in HSE06 is almost never as stable as charge +1, except in Ga-rich films with no In.", "r²SCAN": 221.0, "LAK": 220.0, "HSE06": 232.0}], "agreement": {"margin": 2.0, "all methods": {"on_each_member's_sign": {"agree": 2, "disagree": 0}, "on_each_pair's_order": {"agree": 1, "disagree": 0}}, "LAK against r²SCAN": {"on_each_member's_sign": {"agree": 2, "disagree": 0}, "on_each_pair's_order": {"agree": 1, "disagree": 0}, "mean_difference": -1.0, "mean_absolute_difference_as_percent_of_the_mean_size": 0.6, "mean_absolute_difference_in_changes_between_members_as_percent_of_their_mean_size": 0.0}, "HSE06 against r²SCAN": {"on_each_member's_sign": {"agree": 2, "disagree": 0}, "on_each_pair's_order": {"agree": 1, "disagree": 0}, "mean_difference": 10.0, "mean_absolute_difference_as_percent_of_the_mean_size": 5.6, "mean_absolute_difference_in_changes_between_members_as_percent_of_their_mean_size": 2.3}}}, {"quantity": "the size of ¹¹⁵In's C_Q at the nearest metal to an H on metal at charge +1, in MHz", "methods_and_checks": ["Plane-wave PAW DFT in VASP 6.6.1, with the potentials In_d, Ga_d_GW, Zn, O and H, at 450 eV, in a periodic amorphous cell of about 72 metal atoms, made self-consistent at the one k-point (¼, ¼, ¼). Each run begins with a rough one in PBEsol, which in a charged cell gives a BRMIX warning, as it starts from neutral atoms. Every run is a single point at a structure that r²SCAN relaxed in our DFT code, in a cell that a learned potential had quenched. A defect's structure is a minimum from a search about one site. It needn't be the lowest there, nor its charge the stable one. The cell has one defect for about 100 O, and a uniform background cancels any charge. Its O are matched to the perfect film's by the least movement, which also names any vacant site, and a distance from the defect is from the nearest of that site and its H. r²SCAN and LAK are meta-GGAs, and HSE06 is a screened hybrid. A quadrupole coupling, as NMR sees it, is C_Q = eQV_zz/h, where V_zz is the largest principal value in size of the electric field gradient at the nucleus, with the atoms at rest and no spin. η is that tensor's asymmetry, from 0 to 1, and near 1 the sign of C_Q means little. Phys. 116, 1328, 2018), the last good to 8%. The cores are frozen, so their polarisation is left out. The atoms described are any H, any hydroxyl's O, the nearest metal to any H on metal and, where electrons are trapped, the nearby metal or pair of metals whose spheres gain most s electrons in r²SCAN. Beside an H, those must also match the metals that hold the electrons in our DFT code. If that leaves no O or no metal, the most changed one is added, which is that within 4 Å whose 1s level the defect moves most, up or down. In, Ga and Zn count as bonded to O within 2.65, 2.35 and 2.5 Å, and to H within 2.45, 2.2 and 2.25, and H to O within 1.3. Against PySCF's r²SCAN with all electrons in 11 small molecules, the gradients at In, Ga and Zn were on average 10 to 12% too small with the usual potentials, and 2 to 4% with semicore ones, which free the next s and p shells. With either they were about 4% too small at O, and 3% too large at H. In four cells of amorphous InGaZnO₄, semicore potentials raised In's by 10%, Ga's by 9% and Zn's by 4%. No value here is corrected for that. In five defects' cells with the usual potentials, a cutoff of 600 eV or four k-points moved an element's in r²SCAN by under 1% on average. No larger cell was tried, and no second code has repeated a film. Against seven measured couplings of Zn, Ga and O in crystalline oxides and hydroxides, r²SCAN's median miss was 20%, which misses our bar of 15%, LAK's 20% and HSE06's 18%. r²SCAN's were 20 to 26% too small at three Ga, 43% at the one Zn, and up to 17% too large at three O. With semicore potentials, which we tried afterwards, its median miss was 18%. We found none at In or H, or in a film."], "members": [{"r²SCAN": 244.0, "LAK": 244.0, "HSE06": 255.0}, {"member": "cell 7, site 145, In 6 (4 O and 1 H)", "note": "Its form leaves a lasting rearrangement of the film.", "r²SCAN": 242.0, "LAK": 240.0, "HSE06": 253.0}], "agreement": {"margin": 2.0, "all methods": {"on_each_member's_sign": {"agree": 2, "disagree": 0}, "on_each_pair's_order": {"agree": 0, "disagree": 0, "too_close_to_tell": 1}}, "LAK against r²SCAN": {"on_each_member's_sign": {"agree": 2, "disagree": 0}, "on_each_pair's_order": {"agree": 0, "disagree": 0, "too_close_to_tell": 1}, "mean_difference": -1.0, "mean_absolute_difference_as_percent_of_the_mean_size": 0.4, "mean_absolute_difference_in_changes_between_members_as_percent_of_their_mean_size": null}, "HSE06 against r²SCAN": {"on_each_member's_sign": {"agree": 2, "disagree": 0}, "on_each_pair's_order": {"agree": 0, "disagree": 0, "too_close_to_tell": 1}, "mean_difference": 11.0, "mean_absolute_difference_as_percent_of_the_mean_size": 4.5, "mean_absolute_difference_in_changes_between_members_as_percent_of_their_mean_size": null}}}]}